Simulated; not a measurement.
{"formula": "Gd2PuO6", "space_group": "P-3m1", "property": "band gap", "method": {"name": "HSE06, without phonons or spin–orbit coupling", "program": "dft", "known_error": "We have no test on such magnets, and in our tests on four magnetic dioxides of actinides HSE06 missed the measured gap by 0.3 eV on average."}, "notes": ["The least direct gap is taken within one spin.", "Spin–orbit coupling, which is left out, splits a partly filled f shell, and may change this gap markedly.", "The remaining notes are on the crystal's structure and ground state.", "A partly filled 5f shell has several states in r²SCAN, and a calculation can end in one that is up to 0.1 eV per atom above the lowest, with another gap and another ranking of the magnetic orders.", "r²SCAN puts the filled 5f levels of plutonium too high and the empty ones too low, so the real gap may be much wider than r²SCAN's, as it was by 1.5 to 2 eV in our tests of three dioxides.", "r²SCAN can choose the wrong magnetic order, or give one to a crystal that really has none."], "caution": "The crystal's structure or ground state is in some doubt; see the notes after the results.", "values": {"band_gap_eV": 1.57, "gap_type": "indirect", "valence_top_at": "A", "conduction_bottom_at": "L", "least_direct_gap_eV": 1.87, "least_direct_gap_at": "A", "band_gap_with_spin_orbit_eV": null}, "structure": {"cell": {"a": 3.873, "c": 9.04}, "sites": [["Gd", "2d", "1/3", "2/3", 0.3394], ["Pu", "1a", 0, 0, 0], ["O", "2c", 0, 0, 0.2144], ["O", "2d", "1/3", "2/3", 0.0589], ["O", "2d", "1/3", "2/3", 0.5957]], "relaxed_in": "r²SCAN", "starting_structure": "a guess, made by putting other elements into another crystal's structure, and relaxing or resizing it with learned potentials"}, "ground_state": {"method": "r²SCAN", "program": "dft", "energy_above_hull_meV_per_atom": 16, "band_gap_eV": 0.39, "band_gap_with_spin_orbit_eV": 0.36, "magnetic_order": "ferromagnetic", "kind_of_order_is_decided_in_this_method": false}, "notes_on_the_results": {"notes": ["Both edges belong to the majority spin.", "HSE06 with spin–orbit coupling isn't set up here for magnets. The change that the coupling makes in r²SCAN would leave a gap of 1.54 eV, but what it does to this partly filled shell there needn't hold in HSE06.", "The remaining notes are on the crystal's structure and ground state.", "The ground state's moments on plutonium are the spins alone, without the orbital moments that spin–orbit coupling brings. The real moments on plutonium, and their order, may be quite different, or they may vanish.", "The magnetic order is undecided, since an order that lay near or below parallel spins in rougher runs has no final run on this structure.", "A distortion to a lower symmetry strains the crystal by up to 1.4% and shifts atoms by up to 0.02 Å, which is averaged out in the structure that is given."]}, "run_times": {"this_property": ["HSE06 single point with band energies, 2 runs (9 atoms, 72 k-points, bands at 3 k-points, spin-polarised): 2.1 to 4.1 min each on 16 vCPUs.", "PBEsol+U single point, 2 runs (9 atoms, 30 k-points, spin-polarised): 28 to 30 s each on 4 vCPUs (Intel Xeon).", "PBEsol+U search for the lowest filling of the orbitals (9 atoms, 30 k-points, spin-polarised, light settings): 2.8 min on 4 vCPUs (Intel Xeon).", "Together these used 1.9 vCPU-hours."]}}